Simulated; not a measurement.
{"step": "Al(CH3)2* + CuI* → Al(CH3)2I* + Cu*", "face": "Cu(111)", "about": "Part of a network of reactions for the thermal atomic layer deposition of Cu on itself. The slab was cut from the crystal at rev-vdW-DF2's lattice (a = 3.608 Å), and is 6.2 Å thick, with its lowest 50% of atoms held. In rev-vdW-DF2's tests of this slab with Cl, CO and an adatom, a finer k-mesh than the energies' moved an energy of adsorption by up to 0.02 eV (1.4%), a wider cell (where the site was the same) by 0.03 eV (2.2%), and more held layers by 0.04 eV (3.0%), where the percentages are of those energies' mean size.", "method": "Plane-wave PAW DFT in our DFT code. rev-vdW-DF2 made the structures and vibrations, from starts that learned potentials proposed, and r²SCAN+rVV10, optB88-vdW and RPBE are single points on those structures. optB88-vdW is close kin to rev-vdW-DF2, so their agreement shows little, and RPBE has no dispersion, so it binds large fragments too weakly. A star marks what is adsorbed. Each fragment is alone in its cell on a clean face, where a film that grows is crowded and rough. Energies are electronic, with no zero-point energy unless they say so. The slab is Cu64, with its lowest 32 atoms held, in a cell of 0.90 nm² by 25 Å, with a dipole correction. Its k-mesh is 2×2 shifted for structures and 4×4 shifted for energies, which are extrapolated from a Gaussian smearing of 0.2 eV. Each energy had a search for lower electronic states. rev-vdW-DF2's also tested for a magnet, and the other methods have spin only where it found one. Wavenumbers are with the slab held still, so by the reduced mass the stretch of a bond to one of its atoms is too low, by up to about half where that atom is much the lighter. Reactants and products are each at their lowest found, and apart, from runs that aren't among those timed here. For a metal complex that any cycle doses, a whole silane, H2, O2, O3 and N2O, that is only among the forms in which it lands from the gas. Atoms count as bonded within 1.22 times the sum of their covalent radii plus 0.1 Å, and hollows of different stacking aren't told apart.", "search": "The learned potential PET-MAD began 36 scans and 80 guesses with the bonds half made, and refined the lowest, which it also tried at 24 other places. Another learned potential climbed from 32 copies of the lowest tops. DFT tried 4 of the lowest paths, and a lower one may exist. Moves between sites and conformers are taken to be faster than the step. One calculator jumped between all these structures, which is the likely cause of any warning on its trajectory's energy.", "known_errors": ["Against 15 barriers of small molecules on Ru, Rh, Ir and NiAl, derived from measurements (three are those of functionals that match molecular beams, one of them RPBE), the mean absolute error was 0.41 eV (46% of the mean size) in rev-vdW-DF2, 0.50 (55%) in r²SCAN+rVV10, 0.35 (39%) in optB88-vdW and 0.16 (18%) in RPBE. On average rev-vdW-DF2 put the 7 from the gas 0.56 eV (77%) too low, the 5 splittings on the surface 0.29 eV (31%) too low and the 3 recombinations 0.28 eV (22%) too high. In rev-vdW-DF2, 29 differences between them of over 0.2 eV (0.87 on average) were 58% off, and 86% had the right sign. So rev-vdW-DF2 missed our pass mark (0.2 eV and 25%, with differences under 50% off and 85% right in sign). RPBE met it. Trends between faces are barely tested. No measured case had a halogen, a precursor or a large ligand, or was on Mo or a silicide.", "In all 26 whole reactions that were checked against tabulated enthalpies (of metal halides, carbonyls and RuO₄), all four methods put the way from the gaseous precursor to the film too far uphill, by a mean 1.6 to 1.9 eV a molecule (47% to 57% of the mean size). Their spread doesn't show this error, and how it's shared among the steps is unknown.", "A random 162 steps were searched again on PET-MAD alone, about three times as hard and from another seed. In rev-vdW-DF2 its top was over 0.1 eV lower (about 14% of a typical barrier) in 24, and that much higher in 11. Only 10 of the lower ones were converged saddles that lead to the products, and those were at most 0.5 eV lower.", "As a test of the program alone, VASP made r²SCAN+rVV10 single points on the same structures for 1099 steps of smaller fragments without spin. Its barriers differed from our DFT code's by a mean 0.004 eV (0.6% of their mean size), and by at most 0.03."], "outcome": "The top is a saddle that was converged on DFT's forces, with a negative curvature along its mode. DFT relaxations from its two sides gave the structures before and after it. Those could stop at 0.05 eV/Å, so either may be a shelf and no true minimum. It's the highest point of a path of several stages, not all of which DFT followed.", "top_above_the_reactants_eV": {"rev-vdW-DF2": 0.02, "r²SCAN+rVV10": 0.07, "optB88-vdW": -0.01, "RPBE": 0.15, "range": "0.16 eV, of values near zero (0.08 eV without RPBE)"}, "reaction_energy_eV": {"rev-vdW-DF2": -0.07, "r²SCAN+rVV10": -0.03, "optB88-vdW": -0.08, "RPBE": 0.0, "range": "0.08 eV, of values near zero (0.05 eV without RPBE)", "signs": "too near zero to tell"}, "rates": {"about": "By transition-state theory, at kT/h over the highest in free energy of the top and the two sides, with no tunnelling, diffusion or count of equivalent paths. Where two fragments meet, a constant is per site, and is to be multiplied by both coverages. The adsorbate's atoms vibrate harmonically on a rigid slab, with imaginary modes and those under 50 cm⁻¹ raised to that, which understates the entropy of what is loosely bound.", "°C": [200, 300, 400], "forward": {"rev-vdW-DF2_zero_point_change_to_the_top_eV": 0.01, "rev-vdW-DF2_prefactor_over_the_top_at_300_°C_per_s": "1.5e+11", "log10_rate_constant_per_s": {"rev-vdW-DF2": [10.8, 10.9, 10.9], "r²SCAN+rVV10": [10.3, 10.5, 10.5], "optB88-vdW": [11.1, 11.1, 11.1], "RPBE": [9.4, 9.7, 9.9], "range": [1.7, 1.4, 1.2], "range_without_RPBE": [0.8, 0.6, 0.6]}}, "backward": {"rev-vdW-DF2_zero_point_change_to_the_top_eV": 0.0, "rev-vdW-DF2_prefactor_over_the_top_at_300_°C_per_s": "1.1e+12", "log10_rate_constant_per_s": {"rev-vdW-DF2": [11.1, 11.3, 11.4], "r²SCAN+rVV10": [11.0, 11.2, 11.3], "optB88-vdW": [11.3, 11.4, 11.5], "RPBE": [10.5, 10.8, 11.0], "range": [0.8, 0.6, 0.5], "range_without_RPBE": [0.3, 0.2, 0.2]}}}, "in_rev-vdW-DF2": {"apart": {"Al(CH3)2*": "Al to 3 Cu", "CuI*": "Cu to 3 Cu; I to 2 Cu", "Al(CH3)2I*": "Al to 3 Cu; I to 3 Cu", "Cu*": "Cu to 3 Cu"}, "along_the_path": {"before": {"eV_against_the_top_on_the_structures_mesh": -0.11, "parting_Cu10–I11_Å": 2.61, "forming_Al1–I11_Å": 3.21, "bonded": "Al to 3 Cu; Cu to 3 Cu; I to 1 Cu"}, "top": {"eV_against_the_top_on_the_structures_mesh": 0.0, "parting_Cu10–I11_Å": 3.54, "forming_Al1–I11_Å": 2.96, "bonded": "Al to 3 Cu; Cu to 3 Cu; I to 3 Cu"}, "after": {"eV_against_the_top_on_the_structures_mesh": -0.02, "parting_Cu10–I11_Å": 4.1, "forming_Al1–I11_Å": 2.97, "bonded": "Al to 3 Cu; Cu to 3 Cu; I to 3 Cu"}}, "at_the_top": {"bonds_to_the_slab_Å": {"Al1–Cu(s)": [2.59, 2.67, 2.76], "Cu10–Cu(s)": [2.38, 2.39, 2.4], "I11–Cu(s)": [2.73, 2.82, 3.08]}, "own_bonds_Å": {"Al1–C2": 1.99, "Al1–C6": 1.98, "Al1–I11": 2.96}, "bader_charge_e": 0.19, "bader_charges_e": {"Al1": 1.96, "C2": -0.7, "C6": -0.7, "Cu10": 0.06, "I11": -0.4}, "work_function_eV": {"clean": 5.02, "with_it": 4.66}, "d_band_centre_of_the_bonded_atoms_when_clean_eV": -2.44, "largest_move_of_a_slab_atom_Å": 0.08, "wavenumbers_cm-1": "21i 34 39 73 81 83 92 96 104 115 129 143 149 178 201 536 577 602 640 649 706 1144 1156 1378 1382 1386 1393 2910 2914 2986 2991 3004 3009", "structure_Å": "Al1 0.00 0.00 2.26; C2 1.53 0.85 3.20; H3 1.23 1.00 4.26; H4 1.85 1.81 2.79; H5 2.39 0.16 3.18; C6 -1.07 -1.34 3.24; H7 -2.09 -1.45 2.85; H8 -1.13 -1.04 4.30; H9 -0.59 -2.33 3.20; Cu10 -5.24 1.63 1.85; I11 -1.82 2.33 2.47; Cu(s) -1.42 0.91 0.07; Cu(s) -0.16 -1.28 0.01; Cu(s) 1.12 0.90 0.01; Cu(s) -6.56 0.92 0.00; Cu(s) -3.99 0.90 -0.04; Cu(s) -5.29 3.17 0.00; Cu(s) -2.73 3.16 0.04; Cu(s) -0.15 3.16 0.02"}}, "run_times": ["a search for a fragment's poses with the learned potential PET-MAD (73 atoms): 841 s on 16 vCPUs (Intel Xeon).", "a search for a step's saddles with the learned potential PET-MAD (75 atoms): 2,855 s on 16 vCPUs (AMD EPYC).", "rev-vdW-DF2 search for a saddle and its ends in our DFT code, with the learned potential PET-MAD choosing the steps, 2 runs (75 atoms): 422 to 3,222 s each on 16 vCPUs (AMD EPYC, Intel Xeon).", "rev-vdW-DF2 relaxation of a slab in our DFT code (64 atoms): 33 s on 16 vCPUs (AMD EPYC).", "rev-vdW-DF2 single point on a slab in our DFT code, with a search for lower electronic states, 3 runs (64 to 75 atoms): 22 to 456 s each on 16 vCPUs (AMD EPYC, Intel Xeon).", "r²SCAN+rVV10 single point on a slab in our DFT code, with a search for lower electronic states, 2 runs (64 to 75 atoms): 210 to 237 s each on 16 vCPUs (AMD EPYC).", "optB88-vdW single point on a slab in our DFT code, with a search for lower electronic states, 2 runs (64 to 75 atoms): 73 to 104 s each on 16 vCPUs (Intel Xeon).", "RPBE single point on a slab in our DFT code, with a search for lower electronic states, 2 runs (64 to 75 atoms): 50 to 97 s each on 16 vCPUs (AMD EPYC).", "searches for saddles and their ends with a learned potential, and not DFT (75 atoms): 13 s on one shared H100.", "rev-vdW-DF2 force constants of an adsorbate by finite differences in our DFT code, 2 runs (75 atoms): 584 to 671 s each on 16 vCPUs (AMD EPYC, Intel Xeon)."]}